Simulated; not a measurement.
{"series": "Crystals in Pm-3m with 1 Hf and 1 X in the primitive cell: Hall coefficients", "what_changes": "the element X, and at times its site or the structure's type", "about": "These values are gathered from the members' own records, and the series may have further members that aren't given here. A pair of members is compared in the methods that have both. The methods disagree on it if two put it in opposite orders, each by more than any stated margin, and it's otherwise too close to tell if one is within that margin. Signs are counted likewise. A percentage is null where the mean size is within the margin. Agreement between methods doesn't show that they're right.", "quantities": [{"quantity": "the mean weak-field Hall coefficient at 295 K, for equal mean free paths, in 1e-10 m³/C", "methods_and_checks": ["Plane-wave PAW DFT, on perfect crystals at zero pressure, some of which may really be disordered, or stable only at another pressure or temperature. The main method is r²SCAN. Every method takes the main one's 0 K lattice. The transport is semiclassical, and the scattering isn't calculated: all states are assumed to have equal paths. The mean is a third of the Hall tensor's trace, and is negative for electrons. Our Hall coefficients missed their lab check, which was fixed beforehand for equal paths. In 15 nonmagnetic compounds at room temperature, two of them silicides and none an aluminide, the main method's differed from the measured ones by a median 59%, with one sign wrong, and 5 of 14 elements' signs were wrong too. For equal times the compounds' differed by 57%, with no sign wrong. With the phonons' own scattering they differed by 39%, with no sign wrong, in the 14 that gave a value. Most of the measurements are of films or were read off figures, and three doubtful ones were left out. Other studies of three of our worst misses, which we looked for only afterwards, differ from those used by up to tenfold and lie nearer to ours, so these figures may overstate our errors up to twofold."], "members": [{"member": "HfRu (Pm-3m)", "r²SCAN": 4.21, "PBEsol": 2.25, "LAK": 4.82, "HSE06": 5.11, "r²SCAN with spin–orbit coupling": 4.12}, {"member": "HfRh (Pm-3m)", "note": "In HSE06 the program warned of a possible lower state, with a gap or unpaired spins, though true metals can get that warning too. None was searched for. Its lattice has imaginary harmonic phonons at 295 K in r²SCAN, PBEsol and RPBE, of up to 3.8i meV. Whether the real crystal keeps this structure wasn't calculated. In r²SCAN, PBEsol and RPBE the program warned that its phonons hadn't converged with their meshes.", "r²SCAN": -0.818, "PBEsol": -0.903, "LAK": -0.725, "HSE06": -0.772, "r²SCAN with spin–orbit coupling": -0.751}, {"member": "HfOs (Pm-3m)", "r²SCAN": 5.66, "PBEsol": 4.56, "LAK": 8.18, "HSE06": 8.02, "r²SCAN with spin–orbit coupling": 6.25}], "agreement": {"margin": 0.05, "all methods": {"on_each_member's_sign": {"agree": 3, "disagree": 0}, "on_each_pair's_order": {"agree": 3, "disagree": 0}}, "PBEsol against r²SCAN": {"on_each_member's_sign": {"agree": 3, "disagree": 0}, "on_each_pair's_order": {"agree": 3, "disagree": 0}, "mean_difference": -1.05, "mean_absolute_difference_as_percent_of_the_mean_size": 29.4, "mean_absolute_difference_in_changes_between_members_as_percent_of_their_mean_size": 28.9}, "LAK against r²SCAN": {"on_each_member's_sign": {"agree": 3, "disagree": 0}, "on_each_pair's_order": {"agree": 3, "disagree": 0}, "mean_difference": 1.07, "mean_absolute_difference_as_percent_of_the_mean_size": 30.2, "mean_absolute_difference_in_changes_between_members_as_percent_of_their_mean_size": 37.5}, "HSE06 against r²SCAN": {"on_each_member's_sign": {"agree": 3, "disagree": 0}, "on_each_pair's_order": {"agree": 3, "disagree": 0}, "mean_difference": 1.1, "mean_absolute_difference_as_percent_of_the_mean_size": 30.9, "mean_absolute_difference_in_changes_between_members_as_percent_of_their_mean_size": 35.7}, "r²SCAN with spin–orbit coupling against r²SCAN": {"on_each_member's_sign": {"agree": 3, "disagree": 0}, "on_each_pair's_order": {"agree": 3, "disagree": 0}, "mean_difference": 0.189, "mean_absolute_difference_as_percent_of_the_mean_size": 7.0, "mean_absolute_difference_in_changes_between_members_as_percent_of_their_mean_size": 10.5}}}, {"quantity": "the mean weak-field Hall coefficient at 295 K, for equal relaxation times, in 1e-10 m³/C", "methods_and_checks": ["Plane-wave PAW DFT, on perfect crystals at zero pressure, some of which may really be disordered, or stable only at another pressure or temperature. The main method is r²SCAN. Every method takes the main one's 0 K lattice. The transport is semiclassical, and the scattering isn't calculated: all states are assumed to have equal times. The mean is a third of the Hall tensor's trace, and is negative for electrons. Our Hall coefficients missed their lab check, which was fixed beforehand for equal paths. In 15 nonmagnetic compounds at room temperature, two of them silicides and none an aluminide, the main method's differed from the measured ones by a median 59%, with one sign wrong, and 5 of 14 elements' signs were wrong too. For equal times the compounds' differed by 57%, with no sign wrong. With the phonons' own scattering they differed by 39%, with no sign wrong, in the 14 that gave a value. Most of the measurements are of films or were read off figures, and three doubtful ones were left out. Other studies of three of our worst misses, which we looked for only afterwards, differ from those used by up to tenfold and lie nearer to ours, so these figures may overstate our errors up to twofold."], "members": [{"member": "HfRu (Pm-3m)", "r²SCAN": 4.65, "PBEsol": 3.21, "LAK": 6.18, "HSE06": 7.94, "r²SCAN with spin–orbit coupling": 4.09}, {"member": "HfRh (Pm-3m)", "note": "In HSE06 the program warned of a possible lower state, with a gap or unpaired spins, though true metals can get that warning too. None was searched for. Its lattice has imaginary harmonic phonons at 295 K in r²SCAN, PBEsol and RPBE, of up to 3.8i meV. Whether the real crystal keeps this structure wasn't calculated. In r²SCAN, PBEsol and RPBE the program warned that its phonons hadn't converged with their meshes.", "r²SCAN": -0.654, "PBEsol": -0.809, "LAK": -0.451, "HSE06": -0.466, "r²SCAN with spin–orbit coupling": -0.522}, {"member": "HfOs (Pm-3m)", "r²SCAN": 7.03, "PBEsol": 5.95, "LAK": 8.53, "HSE06": 9.88, "r²SCAN with spin–orbit coupling": 7.97}], "agreement": {"margin": 0.05, "all methods": {"on_each_member's_sign": {"agree": 3, "disagree": 0}, "on_each_pair's_order": {"agree": 3, "disagree": 0}}, "PBEsol against r²SCAN": {"on_each_member's_sign": {"agree": 3, "disagree": 0}, "on_each_pair's_order": {"agree": 3, "disagree": 0}, "mean_difference": -0.892, "mean_absolute_difference_as_percent_of_the_mean_size": 21.7, "mean_absolute_difference_in_changes_between_members_as_percent_of_their_mean_size": 16.7}, "LAK against r²SCAN": {"on_each_member's_sign": {"agree": 3, "disagree": 0}, "on_each_pair's_order": {"agree": 3, "disagree": 0}, "mean_difference": 1.08, "mean_absolute_difference_as_percent_of_the_mean_size": 26.2, "mean_absolute_difference_in_changes_between_members_as_percent_of_their_mean_size": 17.3}, "HSE06 against r²SCAN": {"on_each_member's_sign": {"agree": 3, "disagree": 0}, "on_each_pair's_order": {"agree": 3, "disagree": 0}, "mean_difference": 2.11, "mean_absolute_difference_as_percent_of_the_mean_size": 51.3, "mean_absolute_difference_in_changes_between_members_as_percent_of_their_mean_size": 40.4}, "r²SCAN with spin–orbit coupling against r²SCAN": {"on_each_member's_sign": {"agree": 3, "disagree": 0}, "on_each_pair's_order": {"agree": 3, "disagree": 0}, "mean_difference": 0.171, "mean_absolute_difference_as_percent_of_the_mean_size": 13.2, "mean_absolute_difference_in_changes_between_members_as_percent_of_their_mean_size": 19.5}}}, {"quantity": "the mean weak-field Hall coefficient at 295 K, for the phonons' own scattering, in 1e-10 m³/C", "methods_and_checks": ["Plane-wave PAW DFT, on perfect crystals at zero pressure, some of which may really be disordered, or stable only at another pressure or temperature. The main method is r²SCAN. The linearised Boltzmann equation was solved at 295 K, at each functional's own 0 K lattice and without spin–orbit coupling, with harmonic phonons and their couplings from density-functional perturbation theory. It leaves out thermal expansion, anharmonicity, defects and all other scattering. The mean is a third of the Hall tensor's trace, and is negative for electrons. Our Hall coefficients missed their lab check, which was fixed beforehand for equal paths. In 15 nonmagnetic compounds at room temperature, two of them silicides and none an aluminide, the main method's differed from the measured ones by a median 59%, with one sign wrong, and 5 of 14 elements' signs were wrong too. For equal times the compounds' differed by 57%, with no sign wrong. With the phonons' own scattering they differed by 39%, with no sign wrong, in the 14 that gave a value. Most of the measurements are of films or were read off figures, and three doubtful ones were left out. Other studies of three of our worst misses, which we looked for only afterwards, differ from those used by up to tenfold and lie nearer to ours, so these figures may overstate our errors up to twofold."], "members": [{"member": "HfRu (Pm-3m)", "r²SCAN": 14.5, "PBEsol": 11.6, "RPBE": 14.7}, {"member": "HfRh (Pm-3m)", "note": "In HSE06 the program warned of a possible lower state, with a gap or unpaired spins, though true metals can get that warning too. None was searched for. Its lattice has imaginary harmonic phonons at 295 K in r²SCAN, PBEsol and RPBE, of up to 3.8i meV. Whether the real crystal keeps this structure wasn't calculated. In r²SCAN, PBEsol and RPBE the program warned that its phonons hadn't converged with their meshes. There's no value in r²SCAN, PBEsol and RPBE."}, {"member": "HfOs (Pm-3m)", "r²SCAN": 18.6, "PBEsol": 13.8, "RPBE": 18.4}], "agreement": {"margin": 0.05, "all methods": {"on_each_member's_sign": {"agree": 2, "disagree": 0}, "on_each_pair's_order": {"agree": 1, "disagree": 0}}, "PBEsol against r²SCAN": {"on_each_member's_sign": {"agree": 2, "disagree": 0}, "on_each_pair's_order": {"agree": 1, "disagree": 0}, "mean_difference": -3.85, "mean_absolute_difference_as_percent_of_the_mean_size": 23.3, "mean_absolute_difference_in_changes_between_members_as_percent_of_their_mean_size": 46.3}, "RPBE against r²SCAN": {"on_each_member's_sign": {"agree": 2, "disagree": 0}, "on_each_pair's_order": {"agree": 1, "disagree": 0}, "mean_difference": 0.0, "mean_absolute_difference_as_percent_of_the_mean_size": 1.2, "mean_absolute_difference_in_changes_between_members_as_percent_of_their_mean_size": 9.8}}}, {"quantity": "the transverse magnetoresistance at 295 K, in 10 T and for a path of 10 nm, in %", "methods_and_checks": ["Plane-wave PAW DFT, on perfect crystals at zero pressure, some of which may really be disordered, or stable only at another pressure or temperature. The main method is r²SCAN. Every method takes the main one's 0 K lattice. The transport is semiclassical, and the scattering isn't calculated: all states are assumed to have equal paths. It's a mean over three axes at right angles, and has no lab check."], "members": [{"member": "HfRu (Pm-3m)", "r²SCAN": 1.1, "PBEsol": 1.2, "LAK": 1.0, "HSE06": 0.98, "r²SCAN with spin–orbit coupling": 1.1}, {"member": "HfRh (Pm-3m)", "note": "In HSE06 the program warned of a possible lower state, with a gap or unpaired spins, though true metals can get that warning too. None was searched for. Its lattice has imaginary harmonic phonons at 295 K in r²SCAN, PBEsol and RPBE, of up to 3.8i meV. Whether the real crystal keeps this structure wasn't calculated. In r²SCAN, PBEsol and RPBE the program warned that its phonons hadn't converged with their meshes.", "r²SCAN": 0.72, "PBEsol": 0.74, "LAK": 0.73, "HSE06": 0.75, "r²SCAN with spin–orbit coupling": 0.59}, {"member": "HfOs (Pm-3m)", "r²SCAN": 1.4, "PBEsol": 1.3, "LAK": 1.7, "HSE06": 1.5, "r²SCAN with spin–orbit coupling": 1.3}], "agreement": {"margin": 0.01, "all methods": {"on_each_member's_sign": {"agree": 3, "disagree": 0}, "on_each_pair's_order": {"agree": 3, "disagree": 0}}, "PBEsol against r²SCAN": {"on_each_member's_sign": {"agree": 3, "disagree": 0}, "on_each_pair's_order": {"agree": 3, "disagree": 0}, "mean_difference": 0.00667, "mean_absolute_difference_as_percent_of_the_mean_size": 6.8, "mean_absolute_difference_in_changes_between_members_as_percent_of_their_mean_size": 29.4}, "LAK against r²SCAN": {"on_each_member's_sign": {"agree": 3, "disagree": 0}, "on_each_pair's_order": {"agree": 3, "disagree": 0}, "mean_difference": 0.07, "mean_absolute_difference_as_percent_of_the_mean_size": 12.7, "mean_absolute_difference_in_changes_between_members_as_percent_of_their_mean_size": 58.8}, "HSE06 against r²SCAN": {"on_each_member's_sign": {"agree": 3, "disagree": 0}, "on_each_pair's_order": {"agree": 3, "disagree": 0}, "mean_difference": 0.00333, "mean_absolute_difference_as_percent_of_the_mean_size": 7.8, "mean_absolute_difference_in_changes_between_members_as_percent_of_their_mean_size": 32.4}, "r²SCAN with spin–orbit coupling against r²SCAN": {"on_each_member's_sign": {"agree": 3, "disagree": 0}, "on_each_pair's_order": {"agree": 3, "disagree": 0}, "mean_difference": -0.0767, "mean_absolute_difference_as_percent_of_the_mean_size": 7.1, "mean_absolute_difference_in_changes_between_members_as_percent_of_their_mean_size": 19.1}}}]}